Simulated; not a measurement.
{"formula": "EuCuSF", "space_group": "P4/nmm", "property": "band gap and magnetic moments under pressure", "method": {"name": "r²SCAN, from cells of slightly less and more volume with the shape and atoms relaxed, at 0 K", "program": "dft", "known_error": "In our tests of r²SCAN on nine mostly stiff crystals without moments, the gap's dE/d ln V was on average 1.0 eV from the measured one and its dE/dP 7 meV per GPa, though a soft crystal's error per GPa can be many times that, and those tests say nothing of a magnet's slopes."}, "notes": ["The remaining notes are on the crystal's structure and ground state.", "r²SCAN can make the volume of a compound of divalent Eu 5% too small.", "r²SCAN puts europium's filled 4f states too high, so the real gap may be much wider than r²SCAN's.", "r²SCAN can choose the wrong magnetic order, or give one to a crystal that really has none."], "caution": "The crystal's structure or ground state is in some doubt; see the notes after the results.", "values": {"gap_slope_with_pressure_meV_per_GPa": 37.3, "gap_slope_with_log_volume_eV": -2.86, "least_direct_gap_slope_with_log_volume_eV": -2.89, "log_moment_slope_with_log_volume": 0.02, "hydrostatic_bulk_modulus_GPa": 76.6}, "structure": {"origin_choice": 2, "cell": {"a": 3.897, "c": 8.602}, "sites": [["Eu", "2c", 0.25, 0.25, 0.3249], ["Cu", "2a", 0.75, 0.25, 0], ["S", "2c", 0.25, 0.25, 0.8359], ["F", "2b", 0.75, 0.25, 0.5]], "relaxed_in": "r²SCAN", "starting_structure": "a calculated one from the Materials Project"}, "ground_state": {"method": "r²SCAN", "program": "dft", "energy_above_hull_meV_per_atom": 61, "band_gap_eV": 0.36, "magnetic_order": "ferromagnetic", "kind_of_order_is_decided_in_this_method": false}, "notes_on_the_results": {"notes": ["With 1% less and more volume (steps of 0.01 in ln V), and the shape and atoms relaxed, in the same magnetic order, the pressure changes by +0.78 and −0.75 GPa, which is a bulk modulus of 76.6 GPa. Each 1% of volume changes a by 0.31% and c by 0.38%.", "The r²SCAN gap changes by +29 meV when squeezed and by −28 meV when stretched, so dE/d ln V is −2.86 eV and dE/dP is 37.3 meV per GPa.", "The least direct gap changes by +30 meV when squeezed and by −28 meV when stretched, so its dE/d ln V is −2.89 eV and its dE/dP is 37.7 meV per GPa.", "The integral of the spin density's size, which is 1.77 μB per atom, changes by −0.02% when squeezed and by +0.02% when stretched, so d ln m/d ln V is 0.02. The net moment doesn't change.", "The remaining notes are on the crystal's structure and ground state.", "Going by its formulas, the lowest mixture of competing phases holds more trivalent Eu than the crystal does. r²SCAN binds that ion too weakly, and so puts the crystal too low against that mixture.", "The magnetic order is undecided, since the lowest states are too close to rank with confidence.", "The gap depends on the order: in r²SCAN and on the same k-points, another state, with opposed spins and no net moment, has a gap that is 0.15 eV wider."]}, "run_times": {"this_property": ["r²SCAN relaxation in a fixed cell, 5 runs (8 atoms, 294 k-points, spin-polarised): from 9 s (1 step) to 16 s (3 steps) on 16 vCPUs (AMD EPYC), summing to 62 s.", "r²SCAN single point with band energies, 3 runs (8 atoms, 294 k-points, spin-polarised): from 18 s (bands at 28 k-points) to 20 s (bands at 26 k-points) on 4 vCPUs (AMD EPYC), summing to 58 s.", "Together these used 20 vCPU-minutes."]}}